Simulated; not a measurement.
{"material": "rutile TiO₂ with 3 Sn for Ti in 8 formula units, with its cations in a quasi-random order, stress-free", "wanted": "its permittivity, soft modes and gap, as a capacitor's dielectric", "series": ["rutile TiO₂ with 3 M for Ti in 8 formula units, with its cations in a quasi-random order, stress-free: M changes", "rutile TiO₂ with n times 1 Sn for Ti, with its cations in a quasi-random order, stress-free: the share changes"], "method": "Plane-wave PAW DFT in VASP 6.6.1 (a patched build, r10), at 0 K and without spin, in a neutral periodic cell, Ti₅Sn₃O₁₆. It has a cutoff of 600 eV, mostly the GW potentials, a correction for Pulay stress, and 16 k-points, moved a quarter of a step off Γ. Its cations' order is the one in that cell whose pair correlations are nearest to a random alloy's. The learned potential PET-MAD searched for distortions from 34 shaken starts, and PBEsol relaxed its lowest 2 minima and went on from the lowest. As the cell repeats, its added Sn atoms form endless rows of sites under 4.7 Å apart. Each functional relaxed the atoms and the lattice itself, and went on downhill wherever a vibration at Γ was unstable, alone or with a strain, whose stiffness was taken from the learned potential. So only distortions with this cell's period were tried. Force constants are by central differences: along all 69 directions in PBEsol, and along the soft and polar ones (10 in r²SCAN+rVV10 and 13 in the LDA) in the others, with PBEsol's between the rest. Optical permittivities and Born charges are by perturbation theory, which VASP doesn't have for meta-GGAs. So each permittivity that is labelled r²SCAN+rVV10 has that functional's structure and forces, but PBEsol's optical part and Born charges on that structure. For fields of 1 MV/cm, the atoms are relaxed at fixed strain under the field's forces on their zero-field Born charges, with the symmetry that the field leaves. Gaps are on a finer mesh through Γ. A hybrid's is for the r²SCAN+rVV10 structure, as PBEsol's gap there plus the hybrid's change from it on a coarse mesh. The dielectric-dependent hybrid is PBE0 with its share of exact exchange set to 1 over PBEsol's mean optical permittivity there.", "definitions": "Permittivities are relative and at fixed strain, for one domain with classical ions at 0 K, and have no part from moving walls, hopping defects or carriers. a, b and c are the conventional axes of the ideal rutile structure, as this cell deforms them. Where it shears them, values along a, b and c are along the three perpendicular directions that lie nearest to them. A mean is a third of the trace. A numerical range is for every force constant being 0.1 eV/Å² stiffer or softer, and a permittivity is given as over a value where a direction that carries a dipole is too flat to resolve. The permittivity between two fields is the change in electric displacement over the change in field, each applied to the relaxed cell. An axis's soft mode is the lowest transverse vibration that gives at least a tenth of the ions' permittivity along it, or else the one that gives most. Where several give about a tenth, a slight change in the forces can change which that is. A negative frequency is an imaginary one. A polar distortion is one that allows a polarisation which the ions on their ideal sites wouldn't, and may be only a dopant's off-centring. Shifts are from the nearest ideal sites, less the anions' mean shift. Their polarisation has no part from the electrons, and includes that of the atoms that move around a dopant or vacancy, which isn't ferroelectricity. Space groups hold within 0.012 Å, and coordinations are Hoppe's effective ones. A cell's framework is the bonds of the cations on Ti's sites, up to 1.3 times each one's mean length. The cell counts as its phase while it keeps most of the ideal framework's bonds, gains few others, and keeps roughly its shape, so it may be tilted, distorted, or rebuilt around a dopant.", "known_errors": ["Against measurements, where the first method is judged by marks that were set beforehand. In these checks alone, a cell with any polar distortion counts as having a 1/ε of 0, since none of the measured crystals is ferroelectric.", "1/ε of rutile, anatase, SnO₂ and GeO₂ at room temperature, in r²SCAN+rVV10, PBEsol and the LDA: 7 values are off by a mean 27%, 31% and 21%, or with signs −23%, −31% and −19% (mark 20%). That misses.", "1/ε of rutile, titanates and BaZrO₃ under 50 K, in r²SCAN+rVV10, PBEsol and the LDA: 6 values are off by a mean 32%, 49% and 31%, or with signs −27%, −49% and −2.7% (mark 20%). That misses.", "1/ε between undoped oxides or their axes, in r²SCAN+rVV10, PBEsol and the LDA: 20 changes are off by 23%, 24% and 26% of their mean size (mark 50%); the sign is right in 20, 20 and 20 of 20 (mark 80%). That passes. Scored again afterwards, with each polar cell's own permittivity: 20 changes are off by 24%, 26% and 26% of their mean size; the sign is right in 20, 19 and 20 of 20.", "1/ε with doping or alloying, in rutile, perovskites and MgO, where Al in rutile has only a sign, in r²SCAN+rVV10, PBEsol and the LDA: 7 changes are off by 132%, 122% and 136% of their mean size (mark 50%); the sign is right in 8, 5 and 7 of 10 (mark 80%). That misses. Scored again afterwards, with each polar cell's own permittivity: 7 changes are off by 62%, 72% and 63% of their mean size; the sign is right in 8, 6 and 7 of 10.", "SrTiO₃'s permittivity between ±1 MV/cm at room temperature, from a fit that is probably extrapolated, and which of two directions in rutile a field lowers more, in r²SCAN+rVV10, PBEsol and the LDA: 1 value is off by 39%, 54% and 17%, or with signs 39%, 54% and 17% (mark 30%); the sign is right in 1, 1 and 1 of 1 (mark 100%). That misses.", "Undoped oxides' soft modes at room temperature, in r²SCAN+rVV10, PBEsol and the LDA: 11 values are off by a mean 17%, 27% and 15%, or with signs −14%, −27% and −9% (mark 15%). That misses.", "Undoped oxides' lattice constants at room temperature, in r²SCAN+rVV10, PBEsol and the LDA: 12 values are off by a mean 0.2%, 0.3% and 1.2%, or with signs −0.2%, −0.3% and −1.2% (mark 0.5%). That passes.", "Undoped oxides' optical permittivity, which for the first method is PBEsol's on its structure, in r²SCAN+rVV10, PBEsol and the LDA: 7 values are off by a mean 15%, 16% and 15%, or with signs 15%, 16% and 15% (mark 10%). That misses.", "Undoped oxides' gaps, mostly optical ones, in HSE06, the dielectric-dependent hybrid, r²SCAN+rVV10, PBEsol and the LDA: 18 values are off by a mean 8%, 6%, 29%, 42% and 40%, or with signs −2.6%, 3.0%, −29%, −42% and −40% (mark 10%); 11 changes are off by 38%, 20%, 38%, 48% and 43% of their mean size (mark 50%); the sign is right in 10, 11, 10, 9 and 10 of 11 (mark 80%). That passes.", "Undoped rutile TiO₂ is much too soft here. Its permittivity in r²SCAN+rVV10 is about 270 along a and 440 along c, against a measured 90 and 167 at room temperature, and 115 and 251 at 4 K (Samara and Peercy). So it probably turns polar too readily with strain or dopants. In PBEsol even the stress-free crystal distorts, by its vibration at (½, ½, ¼), which the real one doesn't.", "A ferroelectric cell's permittivity is that of one frozen domain. So a dopant or strain that makes it more polar can lower it here, and yet raise it at room temperature, by bringing the Curie point nearer. No such permittivity has a check against measurements.", "A finer k-mesh moved a soft mode's force constant by up to 0.1 eV/Å² in rutile, anatase and SrTiO₃, which is about 3% of a permittivity of 100, and 30% of one of 1,000. Equivalent axes can differ by as much. Four cases were repeated whole on finer meshes, which moved their gaps by under 1%.", "In the first 63 repeats in Quantum ESPRESSO, with other potentials, PBEsol's 1/ε differed by a median 3%. Soft crystals differed more: KTaO₃'s permittivity was about 330 here and 2,500 there, and BaO's 109 and 75.", "A doped cell is one arrangement, and not an average over them. So the arrangement, and the cell's shape, can decide the sign of a change, and of a trend with the share.", "The learned potential slightly favours polar forms. Of the first 135 cells that were searched again from another seed, two ended lower, by 1 and 4 meV per formula unit. "], "doubts": ["Some of these results are doubtful; see the notes after them."], "static_permittivity_along_a_b_c": {"r²SCAN+rVV10": [52.6, 52.6, 45.4], "PBEsol": [50.3, 50.3, 47.4], "LDA": [57.1, 57.1, 45.1]}, "mean_static_permittivity": {"r²SCAN+rVV10": 50.2, "PBEsol": 49.3, "LDA": 53.1}, "principal_static_permittivities": {"r²SCAN+rVV10": [45.4, 51.7, 53.6], "PBEsol": [44.4, 46.2, 57.3], "LDA": [45.1, 50.7, 63.5]}, "optical_permittivity_along_a_b_c": {"PBEsol on the r²SCAN+rVV10 structure": [5.89, 5.89, 6.9], "PBEsol": [5.81, 5.81, 6.87], "LDA": [5.89, 5.89, 6.9]}, "along b (the most polarisable axis in PBEsol)": {"static_permittivity's_numerical_range": {"r²SCAN+rVV10": [51.4, 53.9], "PBEsol": [49.1, 51.6], "LDA": [55.5, 58.9]}, "permittivity_between_fields_of_±1_MV_per_cm": {"r²SCAN+rVV10": 53.9, "PBEsol": 51.3, "LDA": 138}, "polarisation_gained_in_each_field_uC_per_cm2": {"r²SCAN+rVV10": [4.35, 5.02], "PBEsol": [4.38, 4.52], "LDA": [4.53, 19.78]}, "energy_stored_in_each_field_J_per_cm3": {"r²SCAN+rVV10": [2.14, 2.6], "PBEsol": [2.19, 2.29], "LDA": [2.2, 2.23]}}, "soft_mode_along_a_b_c_per_cm": {"r²SCAN+rVV10": [101, 101, 293], "PBEsol": [186, 186, 131], "LDA": [87, 87, 297]}, "its_share_of_the_ions'_permittivity": {"r²SCAN+rVV10": [0.11, 0.11, 0.54], "PBEsol": [0.2, 0.2, 0.11], "LDA": [0.19, 0.19, 0.64]}, "the_cell's_lowest_and_highest_optical_vibration_per_cm": {"PBEsol": [56, 770]}, "gap_eV": {"r²SCAN+rVV10": 2.32, "PBEsol": 1.89, "LDA": 1.83, "HSE06": 3.57, "dielectric-dependent hybrid": 3.44}, "dielectric-dependent_hybrid's_share_of_exact_exchange": 0.161, "space_group": {"r²SCAN+rVV10": "Imm2, with a polar distortion", "PBEsol": "C2, with a polar distortion", "LDA": "Imm2, with a polar distortion"}, "a_b_c_A": {"r²SCAN+rVV10": [4.656, 4.656, 3.045], "PBEsol": [4.673, 4.673, 3.042], "LDA": [4.628, 4.628, 3.02]}, "angles_deg": {"r²SCAN+rVV10": [90.0, 90.0, 89.7], "PBEsol": [90.0, 90.0, 89.7], "LDA": [90.0, 90.0, 89.8]}, "volume_per_formula_unit_A3": {"r²SCAN+rVV10": 33.01, "PBEsol": 33.21, "LDA": 32.34}, "mean_polar_shift_of_Ti_along_a_b_c_A": {"r²SCAN+rVV10": [0.056, 0.056, 0.0], "PBEsol": [0.065, 0.065, 0.0], "LDA": [0.046, 0.046, 0.0]}, "polarisation_of_the_ions'_shifts_by_formal_charges_uC_per_cm2": {"r²SCAN+rVV10": 9.2, "PBEsol": 10.6, "LDA": 7.5}, "what_explains_them_in_r²SCAN+rVV10": {"by_element": {"Ti": {"mean_bond_A": 1.959, "shortest_bond_A": 1.896, "coordination": 5.8, "largest_shift_A": 0.14, "mean_PBEsol_born_charge_along_a_b_c_e": [5.74, 5.74, 7.05]}, "Sn": {"mean_bond_A": 2.046, "shortest_bond_A": 2.024, "coordination": 6.0, "largest_shift_A": 0.05, "mean_PBEsol_born_charge_along_a_b_c_e": [4.53, 4.53, 4.98]}, "O": {"largest_shift_A": 0.11, "mean_PBEsol_born_charge_along_a_b_c_e": [-2.64, -2.64, -3.14]}}, "framework's_bonds": {"ideal": 48, "lost": 0, "new": 0}, "valence_edge": {"over_the_mean_potential_at_the_oxygen_cores_eV": 122.7, "elements'_shares": {"O": 0.99}}, "conduction_edge": {"over_the_mean_potential_at_the_oxygen_cores_eV": 125.02, "elements'_shares": {"Ti": 0.86, "O": 0.08, "Sn": 0.07}}}, "changes": {"from": "rutile TiO₂, stress-free", "1000 over the mean static permittivity": {"r²SCAN+rVV10": 16.8, "PBEsol": 18.2, "LDA": 14.7, "methods_agree_on_the_sign": "yes"}, "the permittivity between fields of ±1 MV/cm along the most polarisable axis": {"r²SCAN+rVV10": -250.1, "PBEsol": -363.7, "LDA": -134.0, "methods_agree_on_the_sign": "yes"}, "the gap, in eV": {"r²SCAN+rVV10": 0.11, "PBEsol": 0.02, "LDA": -0.01, "HSE06": 0.17, "dielectric-dependent hybrid": 0.44, "methods_agree_on_the_sign": "too close to tell"}}, "wholly_in_r²SCAN+rVV10": {"no_result": "The runs in finite fields, for r²SCAN+rVV10's own optical permittivity and Born charges, hadn't converged, since those charges were far from adding up to zero."}, "r²SCAN+rVV10_structure": {"cell_A": [[4.667, 4.667, 0.0], [4.645, -4.645, 0.0], [-4.656, -0.011, -6.09]], "fractional_positions": {"Ti": "0.3933 0.8750 0.7500; 0.1298 0.6299 0.2599; 0.6199 0.1201 0.2401; 0.0133 0.9981 0.9963; 0.7671 0.7519 0.5037", "Sn": "0.8708 0.3750 0.7500; 0.2434 0.2463 0.4925; 0.5009 0.5037 0.0075", "O": "0.3725 0.1711 0.7500; 0.3725 0.5789 0.7500; 0.0545 0.7496 0.4992; 0.4400 0.7502 0.5003; 0.1139 0.3164 0.2326; 0.1139 0.9162 0.2326; 0.1960 0.5055 0.0110; 0.8740 0.0622 0.7500; 0.8740 0.6878 0.7500; 0.5479 0.2441 0.4882; 0.9351 0.2445 0.4890; 0.6313 0.4336 0.2674; 0.3053 0.0004 0.0008; 0.6896 0.9998 0.9997; 0.6313 0.8338 0.2674; 0.8097 0.5059 0.0118"}}, "notes_on_the_results": {"doubts": ["The functionals end in different space groups, which adds to their differences.", "In the LDA a field of 1 MV/cm seems to switch the cell to another polarisation or form, which may even lie slightly lower, so the permittivity between the fields includes that jump, and may not be reversible.", "In r²SCAN+rVV10, PBEsol and the LDA the cell is polar, so its permittivity may be a frozen ferroelectric's, and far from that at room temperature."]}, "run_times": ["a search with the learned potential PET-MAD, 6 runs (24 atoms): 56 to 80 s each on 16 vCPUs (AMD EPYC, Intel Xeon).", "PBEsol relaxation in VASP, 15 runs (24 atoms): 82 to 585 s each on 16 vCPUs (AMD EPYC, Intel Xeon).", "PBEsol forces on displaced atoms in VASP, 18 runs (24 atoms): 512 to 1,685 s each on 16 vCPUs (AMD EPYC, Intel Xeon).", "r²SCAN+rVV10 relaxation in VASP, 7 runs (24 atoms): 294 to 1,492 s each on 16 vCPUs (AMD EPYC).", "PBEsol permittivity and Born charges by perturbation theory in VASP, 5 runs (24 atoms): 725 to 1,805 s each on 16 vCPUs (AMD EPYC).", "r²SCAN+rVV10 forces on displaced atoms in VASP, 11 runs (24 atoms): 458 to 1,252 s each on 16 vCPUs (AMD EPYC, Intel Xeon).", "r²SCAN+rVV10 relaxation under constant forces in VASP, 2 runs (24 atoms): 1,274 to 1,612 s each on 16 vCPUs (AMD EPYC).", "r²SCAN+rVV10 levels on a fine mesh in VASP (24 atoms): 524 s on 16 vCPUs (AMD EPYC).", "PBEsol relaxation under constant forces in VASP, 2 runs (24 atoms): 445 to 450 s each on 16 vCPUs (AMD EPYC).", "PBEsol levels on a fine mesh in VASP, 7 runs (24 atoms): 218 to 533 s each on 16 vCPUs (AMD EPYC, Intel Xeon).", "LDA relaxation in VASP, 6 runs (24 atoms): 75 to 877 s each on 16 vCPUs (AMD EPYC, Intel Xeon).", "LDA forces on displaced atoms in VASP, 5 runs (24 atoms): 286 to 1,207 s each on 16 vCPUs (AMD EPYC, Intel Xeon).", "LDA permittivity and Born charges by perturbation theory in VASP (24 atoms): 1,414 s on 16 vCPUs (AMD EPYC).", "LDA relaxation under constant forces in VASP, 2 runs (24 atoms): 287 to 1,016 s each on 16 vCPUs (AMD EPYC).", "LDA levels on a fine mesh in VASP (24 atoms): 345 s on 16 vCPUs (AMD EPYC).", "HSE06 single point in VASP, 6 runs (24 atoms): 597 to 984 s each on 32 vCPUs (AMD EPYC, Intel Xeon).", "dielectric-dependent hybrid single point in VASP (24 atoms): 585 s on 32 vCPUs (AMD EPYC).", "r²SCAN+rVV10 permittivity and Born charges in finite fields in VASP (24 atoms): 2,165 s on 32 vCPUs (Intel Xeon)."]}